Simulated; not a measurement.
{"formula": "V4AuAl3", "space_group": "Immm", "property": "plasma frequency and Fermi velocity", "method": {"name": "r²SCAN", "program": "The DFT code and BoltzTraP2 26.3.1", "known_error": "In our tests on 28 metals, its plasma frequencies missed the measured ones by 13% in the median and were mostly too high, most of all in the magnets Fe and FeSn, at 1.7 and 2.6 times the measured."}, "notes": ["BoltzTraP2 interpolated the bands from 1825 irreducible k-points. The sums over the Fermi surface are at 300 K, without spin–orbit coupling, averaged over magnetic domains. The plasma frequency is Drude's, unscreened. All electrons are taken to have one mean free path λ, which isn't calculated. Correlations that make electrons heavier are left out.", "These are the figures of the magnetic order that is given, and can change much with that order.", "The remaining notes are on the crystal's structure and ground state.", "r²SCAN can give a metal moments that are too large, or that the real one lacks, and can choose the wrong order."], "caution": "The crystal's structure or ground state is in some doubt; see the notes after the results.", "values": {"plasma_frequency_eV": 2.45, "rms_fermi_velocity_1e5_m_per_s": 2.41, "resistivity_times_mean_free_path_1e-16_ohm_m2": 21.9, "lowest_plasma_frequency_eV": 2.01, "highest_plasma_frequency_eV": 2.98, "resistivity_times_mean_free_path_along_best_axis_1e-16_ohm_m2": 15.8, "resistivity_times_mean_free_path_along_worst_axis_1e-16_ohm_m2": 29.3}, "structure": {"cell": {"a": 4.267, "b": 4.468, "c": 12.181}, "sites": [["V", "4i", 0, 0, 0.254], ["V", "4j", 0.5, 0, 0.3652], ["Au", "2a", 0, 0, 0], ["Al", "2c", 0.5, 0.5, 0], ["Al", "4j", 0.5, 0, 0.1337]], "relaxed_in": "r²SCAN", "starting_structure": "a calculated one from the Alexandria database"}, "ground_state": {"method": "r²SCAN", "program": "dft", "energy_above_hull_meV_per_atom": 119, "magnetic_order": "antiferromagnetic"}, "notes_on_the_results": {"notes": ["The plasma frequency is 2.98 eV along a, 2.25 along b and 2.01 along c, with a root mean square of 2.45. On their own k-mesh, these sums have 0.57 states per eV and atom at the Fermi level.", "The resistivity times λ is 15.8 × 10⁻¹⁶ Ω m² along a, 25.3 along b and 29.3 along c, with a harmonic mean of 21.9.", "The remaining notes are on the crystal's structure and ground state.", "In its magnetic order, a distortion shifts atoms by up to 0.02 Å, which is averaged out in the structure that is given."]}, "run_times": {"this_property": ["r²SCAN single point with band energies, 10 runs (16 atoms, 400 k-points, spin-polarised): from 27 s (bands at 109 k-points) to 70 s (bands at 608 k-points) on 16 vCPUs (AMD EPYC), summing to 9.6 min.", "BoltzTraP2, band interpolation and Boltzmann transport, 4 runs (16 atoms, 18 bands): from 6 s (109 irreducible k-points) to 19 s (1,825 irreducible k-points) on 4 vCPUs (AMD EPYC), summing to 40 s.", "Together these used 2.6 vCPU-hours."]}}